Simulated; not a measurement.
{"formula": "WRu5Ga4", "space_group": "P4/mmm", "property": "Mössbauer parameters", "of": {"nucleus": "99Ru"}, "method": {"name": "r²SCAN", "program": "dft", "known_error": "In our tests its isomer shifts missed 11 measured ones by 0.06 mm/s on average, of a range of 1.9."}, "notes": ["The parameters are for atoms at rest. Velocities are for the γ ray of 89.4 keV. The coupling is eQVzz, for the excited level's tabulated quadrupole moment Q of +231 mb (Stone, IAEA, INDC(NDS)-0833, 2021). A site's number counts its element's sites in the structure's order.", "The isomer shift is against Ru metal, from the density at the nucleus by a straight line that is fitted to the measured shifts of 11 sites. Four of those are complex ions, which we calculated in salts of our own choice. We haven't compared this nucleus's calculated couplings with measured ones.", "Spin–orbit coupling is left out, which can move the gradients at and beside W. In our tests it moved some heavy elements' by next to nothing, and Bi's in Bi₂Se₃ by over half."], "caution": "Some of these results are doubtful; see the notes after them.", "values": {"sites": {"Ru1": {"isomer_shift_mm_per_s": -0.59, "quadrupole_coupling_mm_per_s": -0.07, "Vzz_1e21_V_per_m2": -0.96, "asymmetry": 0, "Vzz_axis": "along c"}, "Ru2": {"isomer_shift_mm_per_s": -0.26, "quadrupole_coupling_mm_per_s": -0.11, "Vzz_1e21_V_per_m2": -1.36, "asymmetry": 0, "Vzz_axis": "along c"}, "Ru3": {"isomer_shift_mm_per_s": -0.61, "quadrupole_coupling_mm_per_s": 0.02}}, "mean_isomer_shift_mm_per_s": -0.47}, "structure": {"cell": {"a": 3.017, "c": 15.121}, "sites": [["W", "1a", 0, 0, 0], ["Ru", "1d", 0.5, 0.5, 0.5], ["Ru", "2h", 0.5, 0.5, 0.1034], ["Ru", "2h", 0.5, 0.5, 0.3009], ["Ga", "2g", 0, 0, 0.208], ["Ga", "2g", 0, 0, 0.4019]], "relaxed_in": "r²SCAN", "starting_structure": "a calculated one from the Alexandria database"}, "ground_state": {"method": "r²SCAN", "program": "dft", "energy_above_hull_meV_per_atom": 48, "magnetic_order": "none"}, "notes_on_the_results": {"notes": ["At Ru1, a coarser mesh of k-points changes the quadrupole coupling by 0.01 mm/s.", "At Ru3, a coarser mesh of k-points changes the quadrupole coupling by 0.01 mm/s.", "So its gradient, in 10²¹ V/m², isn't given as a value: Vzz = +0.25 along c and η = 0.", "By Löwdin's projections, Ru1's d orbitals hold 7.55 electrons, and dxy + dx²−y² − (dxz + dyz)/2 − dz² is −0.04, with z along the axis of Vzz; Ru2's d orbitals hold 7.38 electrons, and dxy + dx²−y² − (dxz + dyz)/2 − dz² is 0.00, with z along the axis of Vzz; Ru3's d orbitals hold 7.55 electrons, and dxy + dx²−y² − (dxz + dyz)/2 − dz² is +0.02, with z along the axis of Vzz. These counts move charge from anions to cations, so they compare only between sites with like neighbours, and to about 0.03 electron. A positive imbalance makes Vzz more positive, but uneven p orbitals, which aren't counted, often outweigh it."]}, "run_times": {"this_property": ["r²SCAN single point with electric field gradients (10 atoms, 2,888 k-points): 11 s on 16 vCPUs (AMD EPYC).", "r²SCAN single point with electric field gradients (10 atoms, 1,350 k-points): 46 s on 4 vCPUs (AMD EPYC).", "r²SCAN single point (10 atoms, 676 k-points): 27 s on 4 vCPUs (AMD EPYC).", "Together these used 7.8 vCPU-minutes."]}}